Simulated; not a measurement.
{"formula": "Sr2MnMoO6", "space_group": "P2_1/c", "property": "a calculation that gave no result", "of": {"calculation": "magnetocrystalline anisotropy", "settings": {"functional": "r2SCAN", "self-consistent": false}}, "method": {"name": "magnetocrystalline anisotropy, for the crystal as relaxed in r²SCAN+U (U = 1.7 eV on Mn and 2.7 eV on Mo)", "program": "dft"}, "notes": ["The remaining notes are on the crystal's structure and ground state.", "In our tests on oxides of divalent Mn or Ni, the gap in r²SCAN with a U was mostly too narrow, by up to 1.8 eV.", "r²SCAN+U can choose the wrong magnetic order, or give one to a crystal that really has none."], "structure": {"cell": {"a": 5.662, "b": 5.676, "c": 9.788, "beta": 125.23}, "sites": [["Sr", "4e", 0.2542, 0.0281, 0.7495], ["Mn", "2a", 0, 0, 0], ["Mo", "2d", 0.5, 0, 0.5], ["O", "4e", 0.2011, 0.0127, 0.2642], ["O", "4e", 0.2655, 0.7046, 0.0321], ["O", "4e", 0.3317, 0.2316, 0.0339]], "relaxed_in": "r²SCAN+U (U = 1.7 eV on Mn and 2.7 eV on Mo)", "starting_structure": "a measured one from the Crystallography Open Database"}, "ground_state": {"method": "r²SCAN+U", "program": "dft", "energy_above_hull_meV_per_atom": 0, "magnetic_order": "antiferromagnetic"}, "notes_on_the_results": {"notes": ["The anisotropy is not settled, since the spins' response to spin–orbit coupling comes out unstable. An unstable response may be the method's fault, or the calculated collinear order may be no minimum."]}, "run_times": {"this_calculation": ["r²SCAN single point with force-theorem magnetic anisotropy, stopped by an error, 3 runs (40 atoms, 16 k-points, spin-polarised): 54 s to 2.8 min each on 16 vCPUs, summing to 5.2 min."]}}